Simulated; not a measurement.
{"formula": "Sr2AgSb", "space_group": "Amm2", "property": "plasma frequency and Fermi velocity", "method": {"name": "r²SCAN+rVV10", "program": "The DFT code and BoltzTraP2 26.3.1", "known_error": "In our tests on 28 metals, its plasma frequencies missed the measured ones by 13% in the median and were mostly too high, most of all in the magnets Fe and FeSn, at 1.7 and 2.6 times the measured."}, "notes": ["BoltzTraP2 interpolated the bands from 1776 irreducible k-points. The sums over the Fermi surface are at 300 K, without spin–orbit coupling. The plasma frequency is Drude's, unscreened. All electrons are taken to have one mean free path λ, which isn't calculated. Correlations that make electrons heavier are left out."], "caution": "Some of these results are doubtful; see the notes after them.", "structure": {"cell": {"a": 4.74, "b": 4.523, "c": 12.088}, "sites": [["Sr", "2a", 0, 0, 0], ["Sr", "2b", 0.5, 0, 0.2782], ["Ag", "2a", 0, 0, 0.7156], ["Sb", "2b", 0.5, 0, 0.5621]], "relaxed_in": "r²SCAN+rVV10", "starting_structure": "a calculated one from the Alexandria database"}, "values": {"plasma_frequency_eV": 0.57, "rms_fermi_velocity_1e5_m_per_s": 1.96, "resistivity_times_mean_free_path_1e-16_ohm_m2": 326, "lowest_plasma_frequency_eV": 0.46, "highest_plasma_frequency_eV": 0.69, "resistivity_times_mean_free_path_along_best_axis_1e-16_ohm_m2": 245, "resistivity_times_mean_free_path_along_worst_axis_1e-16_ohm_m2": 418}, "ground_state": {"method": "r²SCAN+rVV10", "program": "dft", "energy_above_hull_meV_per_atom": 101, "magnetic_order": "none"}, "notes_on_the_results": {"notes": ["The plasma frequency is 0.69 eV along b, 0.53 along c and 0.46 along a, with a root mean square of 0.57. On their own k-mesh, these sums have 0.10 states per eV and atom at the Fermi level.", "The resistivity times λ is 245 × 10⁻¹⁶ Ω m² along b, 366 along c and 418 along a, with a harmonic mean of 326.", "In this method it has few carriers, whose number rests on a slight overlap of the bands, so these figures are only rough.", "The remaining notes are on the crystal's structure and ground state.", "Another structure of this formula, one built by analogy with a form of Sr₂AuSb, in space group Fm-3m, lies 16 meV per atom below the crystal.", "The ground state's bands, in r²SCAN+rVV10, touch or overlap only slightly, and that functional can close a real gap."]}, "run_times": {"this_property": ["r²SCAN+rVV10 single point with band energies (4 atoms, 420 k-points, bands at 112 k-points): 21 s on 4 vCPUs (Intel Xeon).", "r²SCAN+rVV10 single point with band energies, 6 runs (4 atoms, 420 k-points): from 6 s (bands at 320 k-points) to 34 s (bands at 1,776 k-points) on 16 vCPUs, summing to 89 s.", "BoltzTraP2, band interpolation and Boltzmann transport, 4 runs (4 atoms, 3 bands): from 3 s (112 irreducible k-points) to 17 s (1,776 irreducible k-points) on 4 vCPUs (AMD EPYC), summing to 29 s.", "Together these used 27 vCPU-minutes."]}}